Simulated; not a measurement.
{"formula": "Al2Se3", "space_group": "Cc", "property": "point defect", "of": {"defect": "O on Se's site", "site": ["Se", "4a", 0.2021, 0.0889, 0.6288]}, "method": {"name": "r²SCAN supercell at one k-point, searched from several starting structures in PBEsol, corrected for its size, and set against HSE06's band edges", "program": "VASP 6.6.1, with our DFT code for the band edges and the permittivity, and pydefect 0.10.1 for the correction"}, "notes": ["An electron that might trap itself beside it wasn't sought. Only the nearest neighbours are listed, so longer bonds may be left out.", "The remaining notes are on the crystal's structure and ground state.", "The gap in r²SCAN is typically 20 to 30% too narrow, by our tests."], "caution": "Some of these results are doubtful; see the notes after them.", "structure": {"cell": {"a": 11.824, "b": 6.78, "c": 7.392, "beta": 121.09}, "sites": [["Al", "4a", 0, 0.0657, 0], ["Al", "4a", 0.1589, 0.4035, 0.4879], ["Se", "4a", 0.0292, 0.4139, 0.1035], ["Se", "4a", 0.2021, 0.0889, 0.6288], ["Se", "4a", 0.3628, 0.4112, 0.1152]], "relaxed_in": "r²SCAN", "starting_structure": "a measured one from the Crystallography Open Database"}, "values": {"stable_charges": null, "transition_levels": null, "formation_energy_with_fermi_level_at_valence_band_top_eV": null, "formation_energy_with_fermi_level_in_mid_gap_eV": null}, "ground_state": {"method": "r²SCAN", "program": "our DFT code", "energy_above_hull_meV_per_atom": 0, "magnetic_order": "none"}, "notes_on_the_results": {"notes": ["Charges from +2 to −2 were calculated, in a supercell of 50 atoms whose images lie 10.2 Å apart. There, at one mean-value k-point, away from Γ, VASP relaxed 17 defect structures with PBEsol, and then, with r²SCAN, the best at each charge that the defect held. A relaxation stops, often at its first step in the second functional, once it is predicted to gain under 4 meV more in the first or 8 meV in the second, and that gain is counted. One that runs out of steps may have up to 50 meV left. The size correction (after Kumagai and Oba) uses a static permittivity of 7.2 to 10.3 by axis. Of three sites it is on the one that is lowest at a charge of 0, by 0.46 and 0.57 eV in PBEsol. Its other charges were started only there, and on another site its levels may differ.", "The band edges are HSE06's, by our DFT code, 2.9 eV apart. Aligned by the mean electrostatic potential, HSE06's valence-band top lies 0.35 eV below r²SCAN's, and its conduction-band bottom 0.03 eV above r²SCAN's, whose gap is 2.51 eV with the supercell's settings. Unless it is said below, a deep level stays put while those edges move, so its depth changes by that edge's shift.", "The defect's levels aren't settled, since at a charge of +2 the whole cell rearranged. Started from the same rearrangement, the perfect supercell gains nothing that matters in PBEsol, so the rearrangement is the defect's own, and reaches too far for this cell.", "The study goes on without counting those runs of the defect, so none of the numbers below is settled. That leaves no calculated state at a charge of +2, though one there may be stable. It may lie far lower, so any formation energy below may be far too high, and any charge beyond those that were calculated is a guess. As the Fermi level rises through the gap, the defect's charge goes from +1 to 0. (+1/0) lies 0.15 eV above the valence-band top and 2.74 eV below the conduction-band bottom: its hole traps itself on a pair of Se that were 3.84 Å apart. That comes from the closed shell's own orbital, counted from the band edge, which avoids the self-interaction that spreads such a carrier. This level moves with that edge, so HSE06's shift is no part of its depth. This study doesn't try the perfect crystal, which may trap a hole as deeply by itself.", "At a charge of 0, it has 2 Al at 1.70 Å, where Se had 2 Al at 2.31 Å, and lies 0.9 Å off the site. At a charge of +1 the defect has the trapped hole. It is shared by two Se, which close from 3.84 to 3.33 Å and hold 41% of its orbital each.", "Formation energy, not settled: 0.70 eV with the Fermi level in mid-gap (0.54 eV at the valence-band top and 0.70 eV at the conduction-band bottom), under the conditions of growth that favour the defect most, with chemical potentials, counted from the elements at 0 K, of −5.39 eV for O and −1.55 eV for Se, in equilibrium with solid Al₂O₃ from the Materials Project.", "At a charge of +1 the defect can capture an electron from the conduction-band bottom, which frees 2.74 eV. Its luminescence isn't settled, since its levels aren't, so these numbers are only for information. The atoms then move, by 4.7 amu^½ Å in mass-weighted distance, and give 0.48 eV to phonons, so the emission peaks at 2.26 eV. Of that relaxation, 0.10 eV is the correction for the cell's size, mostly for the ions' polarisation beyond it. The motion and its forces are only those within the cell. By the forces that set off that motion, the phonons' mean energy is 34 meV, and so the Huang–Rhys factor is 14. That makes the band 0.30 eV wide at half its height in the cold, and 0.39 eV at 300 K. The two states' parabolas cross 2.7 eV up, which is the classical barrier to capture without light. Any error in HSE06's gap passes into these energies.", "At a charge of +2 at least one starting structure didn't settle, or rearranged the whole cell, and is left out.", "These further numbers aren't settled. A state at a charge of +2 isn't counted, since the whole cell rearranged. If it is counted, then by r²SCAN's own states, at +2, 0, −1 and −2, without the trapped one, the uncounted state at a charge of +2 misses being stable by 5.46 eV."], "on_the_method": {"known_error": "This sort of defect wasn't checked systematically, but donors' levels deeper than 0.1 eV were 0.4 eV from measured ones on average, and anion vacancies' 0.6 eV; formation energies were 0.5 eV off for Schottky and Frenkel pairs, nearly all in halides, and a like calculation of neutral oxygen vacancies was 0.8 eV off."}}, "run_times": {"this_property": ["Our DFT code, r²SCAN single point (10 atoms, 36 k-points): 8 s on 4 vCPUs (AMD EPYC).", "Our DFT code, HSE06 single point with band energies (10 atoms, 36 k-points, bands at 5 k-points): 94 s on 16 vCPUs (AMD EPYC).", "Our DFT code, r²SCAN single point with band energies (10 atoms, 75 k-points, bands at 4 k-points): 13 s on 4 vCPUs (AMD EPYC).", "Our DFT code, r²SCAN DFPT Γ-point phonons, permittivity and Born charges with their ground state (10 atoms, 60 k-points, further k-points of its own for the field's response): 46 s on 16 vCPUs (AMD EPYC).", "pydefect, finite-size charge corrections, 17 runs: 2 to 3 s each on 4 vCPUs (AMD EPYC), summing to 36 s.", "Its runs, timed or not, include those on the perfect crystal, and any on an element, but not those behind its hull of competing phases."]}}